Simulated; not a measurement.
{"formula": "Sr3Mg7Zn2", "space_group": "R-3m", "property": "relaxed structure and formation energy", "method": {"name": "r²SCAN", "program": "dft", "known_error": "On alloys and other crystals with few anions or none in our tests, it missed measured formation enthalpies by 0.05 eV per atom and volumes by 1.5% on average. Its competing phases and elements may have used any of our builds. Put on one zero, their energies agreed within 0.13 meV per atom in nine of ten, but about one magnetic run in fifty ended in another state."}, "notes": ["A learned potential took the relaxation's first steps, and DFT finished it. No distortion of lower symmetry was looked for, except any that an order of spins or orbitals brings, so the crystal may be unstable against one.", "The hull is built from a list of measured and predicted phases of these elements, in the same method. Most of those were relaxed by a learned potential and then loosely by DFT, which in a few left the potential's cell as it was.", "The states at the Fermi level are averaged over about 0.1 eV.", "A label such as Sr1 counts that element's sites, in the structure's order.", "The formation energy is relative to fcc Sr (ferromagnetic in r²SCAN, unlike the real metal; the moments lower that metal by about 8 meV per Sr atom), hcp Mg and hcp Zn.", "Our list of phases has no other structure of this formula, so none was compared."], "values": {"formation_energy_eV_per_atom": -0.112, "energy_above_hull_meV_per_atom": 23, "cohesive_energy_eV_per_atom": 1.8, "band_gap_eV": 0.0, "states_at_fermi_level_per_eV_per_atom": 0.61, "unenhanced_sommerfeld_coefficient_mJ_per_K2_per_mol_of_atoms": 1.43, "density_g_per_cm3": 2.82, "volume_Å3_per_atom": 27.62, "magnetic_order": "none", "dimensions_of_bonding": 3, "is_polar": false, "nearest_neighbours_Å": {"Mg–Zn": 2.82, "Mg–Mg": 3.15, "Sr–Zn": 3.65, "Sr–Mg": 3.71}, "neighbours": {"Sr1": "6 Zn at 3.65 Å, 12 Mg at 3.82 Å and 2 Sr at 4.13 Å", "Sr2": "12 Mg (3 at 3.71, 6 at 3.73 and 3 at 3.76 Å) and 4 Sr (3 at 3.88 and 1 at 4.13 Å)", "Mg1": "6 Mg at 3.21 Å and 6 Sr at 3.71 Å [icosahedron]", "Mg2": "2 Zn at 2.82 Å (81° apart), 5 Mg (2 at 3.15, 2 at 3.17 and 1 at 3.21 Å) and 5 Sr (2 at 3.73, 1 at 3.76 and 2 at 3.82 Å)", "Zn": "6 Mg at 2.82 Å, 3 Sr at 3.65 Å and 3 Zn at 3.65 Å"}, "lowest_mixture_of_other_formulas": [{"formula": "SrMg2Zn", "space_group": "Cmcm", "share_of_atoms": 0.667, "formation_energy_eV_per_atom": -0.156, "structure_is_from": "Alexandria"}, {"formula": "Sr6Mg23", "space_group": "Fm-3m", "share_of_atoms": 0.22, "formation_energy_eV_per_atom": -0.082, "structure_is_from": "the Materials Project"}, {"formula": "SrMg2", "space_group": "P6_3/mmc", "share_of_atoms": 0.114, "formation_energy_eV_per_atom": -0.111, "structure_is_from": "the Materials Project"}], "energy_above_that_mixture_meV_per_atom": 23}, "structure": {"cell": {"a": 6.324, "c": 28.702}, "sites": [["Sr", "3a", 0, 0, 0], ["Sr", "6c", 0, 0, 0.1439], ["Mg", "3b", 0, 0, 0.5], ["Mg", "18h", 0.1662, 0.8338, 0.2585], ["Zn", "6c", 0, 0, 0.3336]], "relaxed_in": "r²SCAN", "before_relaxation": {"source": "a calculated one from the Alexandria database", "space_group": "R-3m", "cell": {"a": 6.314, "c": 29.046}, "sites": [["Sr", "3a", 0, 0, 0], ["Sr", "6c", 0, 0, 0.1436], ["Mg", "3b", 0, 0, 0.5], ["Mg", "18h", 0.166, 0.834, 0.2582], ["Zn", "6c", 0, 0, 0.3339]]}}, "notes_on_the_results": {"notes": ["The relaxed crystal is itself among the listed phases, one from Alexandria.", "No lower state came from starting with parallel or opposed spins."]}, "run_times": {"relaxation_and_ground_state": ["The learned potential PET-MAD, first guess at the structure, which DFT may not use (12 atoms): 15 s on 4 vCPUs (AMD EPYC).", "r²SCAN single point, 8 runs (12 atoms): from 8 s (108 k-points, light settings) to 28 s (108 k-points, spin-polarised, light settings) on 4 vCPUs (AMD EPYC), summing to 2.2 min.", "r²SCAN single point, 3 runs (24 atoms, 64 k-points, spin-polarised, light settings): 13 to 18 s each on 16 vCPUs (AMD EPYC), summing to 44 s.", "r²SCAN relaxation, 2 runs (12 atoms): 7 s (108 k-points, 4 steps) and 13 s (256 k-points, 5 steps) on 16 vCPUs (AMD EPYC).", "r²SCAN single point with band energies (12 atoms, 196 k-points, bands at 98 k-points): 16 s on 16 vCPUs (AMD EPYC).", "Together these used 31 vCPU-minutes."]}}